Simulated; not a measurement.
{"formula": "RbLiGa2Br8", "space_group": "R-3", "property": "refractive index and optical absorption", "method": {"name": "r²SCAN+rVV10 by independent particles, moved to HSE06's gap, without excitons, local fields, phonons or spin–orbit coupling", "program": "dft", "known_error": "In our tests on 54 crystals with direct gaps over 1.2 eV, it missed the refractive index measured below the gap by 3% on average, while Abbe numbers were about a quarter too high, and absorption near the edge was often only half the measured."}, "notes": ["The onsets rest on HSE06's gap, which is too narrow in such halides, and leave out excitons, which lower a real edge and so take back part of that error. In our tests on five, that gap lay from 1.5 eV under the measured edge of absorption to 0.3 above it.", "The remaining notes are on the crystal's structure and ground state.", "The gap of a halide in r²SCAN+rVV10 is typically 25 to 35% too narrow, by our tests."], "caution": "Some of these results are doubtful; see the notes after them.", "structure": {"cell": {"a": 6.618, "c": 28.29}, "sites": [["Rb", "3a", 0, 0, 0], ["Li", "3b", 0, 0, 0.5], ["Ga", "6c", 0, 0, 0.2484], ["Br", "6c", 0, 0, 0.3309], ["Br", "18f", -0.0079, 0.3337, 0.2236]], "relaxed_in": "r²SCAN+rVV10", "starting_structure": "a calculated one from the Alexandria database"}, "values": {"refractive_index_at_long_wavelengths": 1.84, "electronic_permittivity": 3.4, "refractive_index_at_589_nm": 1.88, "refractive_index_at_589_nm_by_polarisation": {"across c": 1.89, "along c": 1.87}, "birefringence_at_long_wavelengths": 0.019, "birefringence_at_589_nm": 0.021, "abbe_number": 30, "onset_of_direct_absorption_at_1_per_μm_eV": 4.8, "onset_above_band_gap_eV": 0.01, "onset_of_direct_absorption_at_10_per_μm_eV": 5.17, "direct_absorption_at_589_nm_per_μm": 0, "efficiency_of_an_ideal_solar_cell_0.5_μm_thick_by_direct_absorption_percent": 0.0}, "ground_state": {"method": "r²SCAN+rVV10", "program": "dft", "energy_above_hull_meV_per_atom": 1, "magnetic_order": "none"}, "notes_on_the_results": {"notes": ["Every transition is moved up by 0.71 eV, which makes the least direct gap 4.79 eV, as in HSE06. That is also its band gap.", "The transition across r²SCAN+rVV10's least direct gap, at Γ, is allowed: its Kane energy 2|p|²/m is 4.47 eV, as a mean over polarisations (6.7 across c and 0.00 along c). That is summed over the 2 transitions within about 0.03 eV of the lowest. Another strong transition lies only 0.11 eV higher, and isn't counted.", "Some polarisation reaches 1 per μm at 4.79 eV, and at 4.90 eV all of them do, a spread of 0.11 eV. By axis, it is first reached at 4.79 eV across c and 4.90 eV along c.", "Up to 12 eV, the mean ε₂, smoothed by 0.1 eV, has 5 peaks, of which the lowest in energy and the most prominent are 2.3 at 5.4 eV, 2.4 at 6.1 eV, 6.4 at 8.2 eV and 4.6 at 9.1 eV.", "Spin–orbit coupling, which is left out, narrows the least direct gap by 0.17 eV, and may move the onsets by as much."]}, "run_times": {"this_property": ["HSE06 single point with band energies (12 atoms, 25 k-points, bands at 6 k-points): 35 s on 16 vCPUs (Intel Xeon).", "r²SCAN+rVV10 single point with independent-particle optics (12 atoms, 49 k-points, 110 bands, k·p interpolation between the k-points): 54 s on 4 vCPUs (Intel Xeon).", "r²SCAN+rVV10 single point with independent-particle optics (12 atoms, 49 k-points, 1 k-point for the optics, 31 empty bands): 40 s on 4 vCPUs (Intel Xeon).", "Together these used 16 vCPU-minutes."]}}